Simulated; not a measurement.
{"formula": "Mg14ZnMnO16", "space_group": "P4/mmm", "property": "band gap", "method": {"name": "HSE06, without phonons or spin–orbit coupling", "program": "dft", "known_error": "In our tests on eight chalcogenides of divalent manganese, HSE06 missed the measured gap by 0.3 eV on average, and was about 1 eV too narrow in the one oxide."}, "notes": ["Excitations within a partly filled d shell can absorb light far below this gap.", "The remaining notes are on the crystal's structure and ground state.", "r²SCAN+U can choose the wrong magnetic order, or give one to a crystal that really has none."], "structure": {"cell": {"a": 8.456, "c": 4.228}, "sites": [["Mg", "2e", 0, 0.5, 0.5], ["Mg", "4k", 0.2488, 0.2488, 0.5], ["Mg", "4l", 0.2497, 0, 0], ["Mg", "4n", 0.2477, 0.5, 0], ["Zn", "1b", 0, 0, 0.5], ["Mn", "1d", 0.5, 0.5, 0.5], ["O", "1a", 0, 0, 0], ["O", "1c", 0.5, 0.5, 0], ["O", "2f", 0, 0.5, 0], ["O", "4j", 0.2499, 0.2499, 0], ["O", "4m", 0.2519, 0, 0.5], ["O", "4o", 0.2427, 0.5, 0.5]], "relaxed_in": "r²SCAN+U (U = 1.7 eV on Mn)", "starting_structure": "a calculated one from the Materials Project"}, "values": {"band_gap_eV": 3.9, "gap_type": null, "least_direct_gap_eV": null, "sizes_of_the_largest_moments_within_atomic_spheres_μB": {"Mn": 4.16}}, "ground_state": {"method": "r²SCAN+U", "program": "dft", "energy_above_hull_meV_per_atom": 13, "band_gap_eV": 3.06, "magnetic_order": "antiferromagnetic"}, "notes_on_the_results": {"notes": ["Whether the gap is direct is left open, since the calculated cell, of 64 atoms, is nearly 32 copies of a smaller one, whose bands it folds together."]}, "run_times": {"this_property": ["HSE06 single point with band energies (64 atoms, 6 k-points, bands at 4 k-points, spin-polarised): 52 s on 32 vCPUs (Intel Xeon)."]}}